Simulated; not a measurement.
{"series": "Monolayers of α-In₂Se₃'s type, with Te and X", "what_changes": "the element X", "about": "These values are gathered from the members' own records, and the series may have further members that aren't given here. A pair of members is compared in the methods that have both. The methods disagree on it if two put it in opposite orders, each by more than any stated margin, and it's otherwise too close to tell if one is within that margin. Signs are counted likewise. A percentage is null where the mean size is within the margin. Agreement between methods doesn't show that they're right.", "quantities": [{"quantity": "the size of the polarisation, in pC/m", "methods_and_checks": ["Plane-wave PAW DFT in VASP, for free-standing layers with static nuclei, each in its method's own structure. Any values in HSE06 or the RPA are instead single points on the r²SCAN+rVV10 structures. Each layer's type of structure is assumed, and it may never have been made in that form. The cell is hexagonal, with 5 atoms. In the polar form the planes are stacked as AbBcA from the bottom, so that the lower metal is fourfold and the upper one sixfold, and reversal swaps those. The polar shift is the middle anion's height over the metals' mean. A metal counts as sixfold if its second distance to that anion is under 1.38 times its first, unless both metals' are over 1.3 times and they have slid over 0.3 of the lattice constant from the stacking AbCaB. The barrier is the top of the path over the polar form, with that form's lattice held. Polarisations, energies and gaps weren't checked against measurements. r²SCAN+rVV10's polar displacements are 21% off those measured in bulk crystals."], "members": [{"member": "Al₂Te₃", "note": "In PBEsol and LDA its energies are single points with 18×18 k-points, which is finer than in most cases. Its own record lists a doubt.", "r²SCAN+rVV10": 12.67, "r²SCAN": 12.58, "PBEsol": 11.55, "LDA": 11.66, "HSE06": 12.76}, {"member": "In₂Te₃", "note": "In LDA another form lies lower. HSE06's barrier is on r²SCAN's path and lattice, with both metals fourfold, since it's lower there. In PBEsol and LDA its energies are single points with 18×18 k-points, which is finer than in most cases. Its own record lists a doubt.", "r²SCAN+rVV10": 8.9, "r²SCAN": 8.75, "PBEsol": 8.0, "LDA": 8.19, "HSE06": 9.11}], "agreement": {"margin": 0.1, "all methods": {"on_each_member's_sign": {"agree": 2, "disagree": 0}, "on_each_pair's_order": {"agree": 1, "disagree": 0}}, "r²SCAN against r²SCAN+rVV10": {"on_each_member's_sign": {"agree": 2, "disagree": 0}, "on_each_pair's_order": {"agree": 1, "disagree": 0}, "mean_difference": -0.12, "mean_absolute_difference_as_percent_of_the_mean_size": 1.1, "mean_absolute_difference_in_changes_between_members_as_percent_of_their_mean_size": 1.6}, "PBEsol against r²SCAN+rVV10": {"on_each_member's_sign": {"agree": 2, "disagree": 0}, "on_each_pair's_order": {"agree": 1, "disagree": 0}, "mean_difference": -1.01, "mean_absolute_difference_as_percent_of_the_mean_size": 9.4, "mean_absolute_difference_in_changes_between_members_as_percent_of_their_mean_size": 5.8}, "LDA against r²SCAN+rVV10": {"on_each_member's_sign": {"agree": 2, "disagree": 0}, "on_each_pair's_order": {"agree": 1, "disagree": 0}, "mean_difference": -0.86, "mean_absolute_difference_as_percent_of_the_mean_size": 8.0, "mean_absolute_difference_in_changes_between_members_as_percent_of_their_mean_size": 8.0}, "HSE06 against r²SCAN+rVV10": {"on_each_member's_sign": {"agree": 2, "disagree": 0}, "on_each_pair's_order": {"agree": 1, "disagree": 0}, "mean_difference": 0.15, "mean_absolute_difference_as_percent_of_the_mean_size": 1.4, "mean_absolute_difference_in_changes_between_members_as_percent_of_their_mean_size": 3.2}}}, {"quantity": "the barrier to uniform reversal with the lattice held, in meV per cell", "methods_and_checks": ["Plane-wave PAW DFT in VASP, for free-standing layers with static nuclei, each in its method's own structure. Any values in HSE06 or the RPA are instead single points on the r²SCAN+rVV10 structures. Each layer's type of structure is assumed, and it may never have been made in that form. The cell is hexagonal, with 5 atoms. In the polar form the planes are stacked as AbBcA from the bottom, so that the lower metal is fourfold and the upper one sixfold, and reversal swaps those. The polar shift is the middle anion's height over the metals' mean. A metal counts as sixfold if its second distance to that anion is under 1.38 times its first, unless both metals' are over 1.3 times and they have slid over 0.3 of the lattice constant from the stacking AbCaB. The barrier is the top of the path over the polar form, with that form's lattice held. Polarisations, energies and gaps weren't checked against measurements. r²SCAN+rVV10's polar displacements are 21% off those measured in bulk crystals."], "members": [{"member": "Al₂Te₃", "note": "In PBEsol and LDA its energies are single points with 18×18 k-points, which is finer than in most cases. Its own record lists a doubt.", "r²SCAN+rVV10": 141.88, "r²SCAN": 162.19, "PBEsol": 67.45, "LDA": 65.61, "HSE06": 147.05}, {"member": "In₂Te₃", "note": "In LDA another form lies lower. HSE06's barrier is on r²SCAN's path and lattice, with both metals fourfold, since it's lower there. In PBEsol and LDA its energies are single points with 18×18 k-points, which is finer than in most cases. Its own record lists a doubt.", "r²SCAN+rVV10": 51.25, "r²SCAN": 83.26, "PBEsol": 46.96, "LDA": 42.59, "HSE06": 62.54}], "agreement": {"margin": 0.5, "all methods": {"on_each_member's_sign": {"agree": 2, "disagree": 0}, "on_each_pair's_order": {"agree": 1, "disagree": 0}}, "r²SCAN against r²SCAN+rVV10": {"on_each_member's_sign": {"agree": 2, "disagree": 0}, "on_each_pair's_order": {"agree": 1, "disagree": 0}, "mean_difference": 26.2, "mean_absolute_difference_as_percent_of_the_mean_size": 27.1, "mean_absolute_difference_in_changes_between_members_as_percent_of_their_mean_size": 12.9}, "PBEsol against r²SCAN+rVV10": {"on_each_member's_sign": {"agree": 2, "disagree": 0}, "on_each_pair's_order": {"agree": 1, "disagree": 0}, "mean_difference": -39.4, "mean_absolute_difference_as_percent_of_the_mean_size": 40.8, "mean_absolute_difference_in_changes_between_members_as_percent_of_their_mean_size": 77.4}, "LDA against r²SCAN+rVV10": {"on_each_member's_sign": {"agree": 2, "disagree": 0}, "on_each_pair's_order": {"agree": 1, "disagree": 0}, "mean_difference": -42.5, "mean_absolute_difference_as_percent_of_the_mean_size": 44.0, "mean_absolute_difference_in_changes_between_members_as_percent_of_their_mean_size": 74.6}, "HSE06 against r²SCAN+rVV10": {"on_each_member's_sign": {"agree": 2, "disagree": 0}, "on_each_pair's_order": {"agree": 1, "disagree": 0}, "mean_difference": 8.23, "mean_absolute_difference_as_percent_of_the_mean_size": 8.5, "mean_absolute_difference_in_changes_between_members_as_percent_of_their_mean_size": 6.8}}}, {"quantity": "the energy with sixfold metals and the middle anion centred (AbCaB) over the polar form's, on that form's lattice, in meV per cell", "methods_and_checks": ["Plane-wave PAW DFT in VASP, for free-standing layers with static nuclei, each in its method's own structure. Any values in HSE06 or the RPA are instead single points on the r²SCAN+rVV10 structures. Each layer's type of structure is assumed, and it may never have been made in that form. The cell is hexagonal, with 5 atoms. In the polar form the planes are stacked as AbBcA from the bottom, so that the lower metal is fourfold and the upper one sixfold, and reversal swaps those. The polar shift is the middle anion's height over the metals' mean. A metal counts as sixfold if its second distance to that anion is under 1.38 times its first, unless both metals' are over 1.3 times and they have slid over 0.3 of the lattice constant from the stacking AbCaB. The barrier is the top of the path over the polar form, with that form's lattice held. Polarisations, energies and gaps weren't checked against measurements. r²SCAN+rVV10's polar displacements are 21% off those measured in bulk crystals."], "members": [{"member": "Al₂Te₃", "note": "In PBEsol and LDA its energies are single points with 18×18 k-points, which is finer than in most cases. Its own record lists a doubt.", "r²SCAN+rVV10": 333.76, "r²SCAN": 388.75, "PBEsol": 155.52, "LDA": 149.73, "HSE06": 383.88}, {"member": "In₂Te₃", "note": "In LDA another form lies lower. HSE06's barrier is on r²SCAN's path and lattice, with both metals fourfold, since it's lower there. In PBEsol and LDA its energies are single points with 18×18 k-points, which is finer than in most cases. Its own record lists a doubt.", "r²SCAN+rVV10": 196.04, "r²SCAN": 268.95, "PBEsol": 130.93, "LDA": 99.29, "HSE06": 316.47}], "agreement": {"margin": 0.5, "all methods": {"on_each_member's_sign": {"agree": 2, "disagree": 0}, "on_each_pair's_order": {"agree": 1, "disagree": 0}}, "r²SCAN against r²SCAN+rVV10": {"on_each_member's_sign": {"agree": 2, "disagree": 0}, "on_each_pair's_order": {"agree": 1, "disagree": 0}, "mean_difference": 64.0, "mean_absolute_difference_as_percent_of_the_mean_size": 24.1, "mean_absolute_difference_in_changes_between_members_as_percent_of_their_mean_size": 13.0}, "PBEsol against r²SCAN+rVV10": {"on_each_member's_sign": {"agree": 2, "disagree": 0}, "on_each_pair's_order": {"agree": 1, "disagree": 0}, "mean_difference": -122.0, "mean_absolute_difference_as_percent_of_the_mean_size": 45.9, "mean_absolute_difference_in_changes_between_members_as_percent_of_their_mean_size": 82.1}, "LDA against r²SCAN+rVV10": {"on_each_member's_sign": {"agree": 2, "disagree": 0}, "on_each_pair's_order": {"agree": 1, "disagree": 0}, "mean_difference": -140.0, "mean_absolute_difference_as_percent_of_the_mean_size": 53.0, "mean_absolute_difference_in_changes_between_members_as_percent_of_their_mean_size": 63.4}, "HSE06 against r²SCAN+rVV10": {"on_each_member's_sign": {"agree": 2, "disagree": 0}, "on_each_pair's_order": {"agree": 1, "disagree": 0}, "mean_difference": 85.3, "mean_absolute_difference_as_percent_of_the_mean_size": 32.2, "mean_absolute_difference_in_changes_between_members_as_percent_of_their_mean_size": 51.1}}}, {"quantity": "the polar shift, in Å", "methods_and_checks": ["Plane-wave PAW DFT in VASP, for free-standing layers with static nuclei, each in its method's own structure. Any values in HSE06 or the RPA are instead single points on the r²SCAN+rVV10 structures. Each layer's type of structure is assumed, and it may never have been made in that form. The cell is hexagonal, with 5 atoms. In the polar form the planes are stacked as AbBcA from the bottom, so that the lower metal is fourfold and the upper one sixfold, and reversal swaps those. The polar shift is the middle anion's height over the metals' mean. A metal counts as sixfold if its second distance to that anion is under 1.38 times its first, unless both metals' are over 1.3 times and they have slid over 0.3 of the lattice constant from the stacking AbCaB. The barrier is the top of the path over the polar form, with that form's lattice held. Polarisations, energies and gaps weren't checked against measurements. r²SCAN+rVV10's polar displacements are 21% off those measured in bulk crystals."], "members": [{"member": "Al₂Te₃", "note": "In PBEsol and LDA its energies are single points with 18×18 k-points, which is finer than in most cases. Its own record lists a doubt.", "r²SCAN+rVV10": 0.422, "r²SCAN": 0.423, "PBEsol": 0.441, "LDA": 0.437}, {"member": "In₂Te₃", "note": "In LDA another form lies lower. HSE06's barrier is on r²SCAN's path and lattice, with both metals fourfold, since it's lower there. In PBEsol and LDA its energies are single points with 18×18 k-points, which is finer than in most cases. Its own record lists a doubt.", "r²SCAN+rVV10": 0.46, "r²SCAN": 0.462, "PBEsol": 0.477, "LDA": 0.473}], "agreement": {"margin": 0.01, "all methods": {"on_each_member's_sign": {"agree": 2, "disagree": 0}, "on_each_pair's_order": {"agree": 1, "disagree": 0}}, "r²SCAN against r²SCAN+rVV10": {"on_each_member's_sign": {"agree": 2, "disagree": 0}, "on_each_pair's_order": {"agree": 1, "disagree": 0}, "mean_difference": 0.0015, "mean_absolute_difference_as_percent_of_the_mean_size": 0.3, "mean_absolute_difference_in_changes_between_members_as_percent_of_their_mean_size": 2.6}, "PBEsol against r²SCAN+rVV10": {"on_each_member's_sign": {"agree": 2, "disagree": 0}, "on_each_pair's_order": {"agree": 1, "disagree": 0}, "mean_difference": 0.018, "mean_absolute_difference_as_percent_of_the_mean_size": 4.1, "mean_absolute_difference_in_changes_between_members_as_percent_of_their_mean_size": 5.3}, "LDA against r²SCAN+rVV10": {"on_each_member's_sign": {"agree": 2, "disagree": 0}, "on_each_pair's_order": {"agree": 1, "disagree": 0}, "mean_difference": 0.014, "mean_absolute_difference_as_percent_of_the_mean_size": 3.2, "mean_absolute_difference_in_changes_between_members_as_percent_of_their_mean_size": 5.3}}}, {"quantity": "the gap, in eV", "methods_and_checks": ["Plane-wave PAW DFT in VASP, for free-standing layers with static nuclei, each in its method's own structure. Any values in HSE06 or the RPA are instead single points on the r²SCAN+rVV10 structures. Each layer's type of structure is assumed, and it may never have been made in that form. The cell is hexagonal, with 5 atoms. In the polar form the planes are stacked as AbBcA from the bottom, so that the lower metal is fourfold and the upper one sixfold, and reversal swaps those. The polar shift is the middle anion's height over the metals' mean. A metal counts as sixfold if its second distance to that anion is under 1.38 times its first, unless both metals' are over 1.3 times and they have slid over 0.3 of the lattice constant from the stacking AbCaB. The barrier is the top of the path over the polar form, with that form's lattice held. Polarisations, energies and gaps weren't checked against measurements. r²SCAN+rVV10's polar displacements are 21% off those measured in bulk crystals."], "members": [{"member": "Al₂Te₃", "note": "In PBEsol and LDA its energies are single points with 18×18 k-points, which is finer than in most cases. Its own record lists a doubt.", "r²SCAN+rVV10": 1.177, "r²SCAN": 1.219, "PBEsol": 0.841, "PBEsol with spin–orbit coupling": 0.766, "LDA": 0.801, "HSE06": 1.469}, {"member": "In₂Te₃", "note": "In LDA another form lies lower. HSE06's barrier is on r²SCAN's path and lattice, with both metals fourfold, since it's lower there. In PBEsol and LDA its energies are single points with 18×18 k-points, which is finer than in most cases. Its own record lists a doubt.", "r²SCAN+rVV10": 1.011, "r²SCAN": 1.003, "PBEsol": 0.678, "PBEsol with spin–orbit coupling": 0.589, "LDA": 0.658, "HSE06": 1.291}], "agreement": {"margin": 0.02, "all methods": {"on_each_member's_sign": {"agree": 2, "disagree": 0}, "on_each_pair's_order": {"agree": 1, "disagree": 0}}, "r²SCAN against r²SCAN+rVV10": {"on_each_member's_sign": {"agree": 2, "disagree": 0}, "on_each_pair's_order": {"agree": 1, "disagree": 0}, "mean_difference": 0.017, "mean_absolute_difference_as_percent_of_the_mean_size": 2.3, "mean_absolute_difference_in_changes_between_members_as_percent_of_their_mean_size": 30.1}, "PBEsol against r²SCAN+rVV10": {"on_each_member's_sign": {"agree": 2, "disagree": 0}, "on_each_pair's_order": {"agree": 1, "disagree": 0}, "mean_difference": -0.334, "mean_absolute_difference_as_percent_of_the_mean_size": 30.6, "mean_absolute_difference_in_changes_between_members_as_percent_of_their_mean_size": 1.8}, "PBEsol with spin–orbit coupling against r²SCAN+rVV10": {"on_each_member's_sign": {"agree": 2, "disagree": 0}, "on_each_pair's_order": {"agree": 1, "disagree": 0}, "mean_difference": -0.416, "mean_absolute_difference_as_percent_of_the_mean_size": 38.1, "mean_absolute_difference_in_changes_between_members_as_percent_of_their_mean_size": 6.6}, "LDA against r²SCAN+rVV10": {"on_each_member's_sign": {"agree": 2, "disagree": 0}, "on_each_pair's_order": {"agree": 1, "disagree": 0}, "mean_difference": -0.364, "mean_absolute_difference_as_percent_of_the_mean_size": 33.3, "mean_absolute_difference_in_changes_between_members_as_percent_of_their_mean_size": 13.9}, "HSE06 against r²SCAN+rVV10": {"on_each_member's_sign": {"agree": 2, "disagree": 0}, "on_each_pair's_order": {"agree": 1, "disagree": 0}, "mean_difference": 0.286, "mean_absolute_difference_as_percent_of_the_mean_size": 26.1, "mean_absolute_difference_in_changes_between_members_as_percent_of_their_mean_size": 7.2}}}]}